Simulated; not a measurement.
{"formula": "BiS2", "space_group": "P2_1", "property": "relaxed structure and formation energy", "method": {"name": "r²SCAN+rVV10", "program": "dft", "known_error": "On layered crystals in our tests, it missed measured formation enthalpies by 0.08 eV per atom and volumes by 1.9% on average. Its competing phases and elements may have used any of our builds. Put on one zero, their energies agreed within 0.13 meV per atom in nine of ten, but about one magnetic run in fifty ended in another state."}, "notes": ["A learned potential took the relaxation's first steps, and DFT finished it. No distortion of lower symmetry was looked for, except any that an order of spins or orbitals brings, so the crystal may be unstable against one.", "The values with spin–orbit coupling rest on a further run, with no atom moved. All the others leave it out. In our tests on four compounds of Pb, formation energies lay 0.12 eV per atom below measured enthalpies on average without the coupling, and 0.03 below with it.", "The hull is built from a list of measured and predicted phases of these elements, in the same method. Most of those were relaxed by a learned potential and then loosely by DFT, which in a few left the potential's cell as it was.", "Without spin–orbit coupling, which lowers free atoms of Tl, Pb, Bi and Po, the cohesive energy is too high.", "A label such as Bi1 counts that element's sites, in the structure's order.", "The formation energy is relative to rhombohedral Bi and orthorhombic S₈.", "Without spin–orbit coupling, the gap in r²SCAN+rVV10 of a compound of Pb, Bi or Po can be far wider than the real one, as it is in PbTe and Bi₂Te₃.", "With spin–orbit coupling a gap in r²SCAN+rVV10 is usually too narrow, so it needn't be nearer the real one than the gap without."], "values": {"formation_energy_eV_per_atom": -0.356, "energy_above_hull_meV_per_atom": 22, "cohesive_energy_eV_per_atom": 3.26, "band_gap_eV": 1.15, "gap_is_direct": true, "least_direct_gap_eV": 1.15, "density_g_per_cm3": 6.31, "volume_Å3_per_atom": 23.96, "magnetic_order": "none", "formation_energy_with_spin_orbit_eV_per_atom": -0.256, "band_gap_with_spin_orbit_eV": 0.67, "least_direct_gap_with_spin_orbit_eV": 0.74, "dimensions_of_bonding": 2, "is_polar": true, "nearest_neighbours_Å": {"S–S": 2.06, "Bi–S": 2.6}, "neighbours": {"Bi1": "6 S (5 at 2.60 to 2.87 and 1 at 3.22 Å) [2 more S at 3.56 Å]", "Bi2": "8 S (5 at 2.61 to 2.93 and 3 at 3.36 to 3.40 Å)", "S1": "4 Bi (1 at 2.60, 2 at 2.78 and 1 at 3.22 Å)", "S2": "5 Bi (3 at 2.61 to 2.87 and 2 at 3.36 to 3.37 Å)", "S3": "1 S at 2.06 Å and 2 Bi at 2.93 Å", "S4": "1 S at 2.06 Å and 3 Bi (2 at 2.84 and 1 at 3.40 Å)"}, "shortest_distances_of_other_pairs_Å": {"Bi–Bi": 3.9}, "lowest_mixture_of_other_formulas": [{"formula": "Bi2S3", "space_group": "Pnma", "share_of_atoms": 0.833, "formation_energy_eV_per_atom": -0.454, "structure_is_from": "the Materials Project"}, {"formula": "S", "share_of_atoms": 0.167}], "energy_above_that_mixture_meV_per_atom": 22}, "measured": ["Measured on BiS2 (C2/m): optical gap 1.1 eV (at an unstated temperature, by UV-Vis-NIR spectroscopy)."], "structure": {"cell": {"a": 4.028, "b": 10.156, "c": 7.313, "beta": 106.03}, "sites": [["Bi", "2a", 0.0583, 0, 0.1192], ["Bi", "2a", 0.2796, 0.7647, 0.5584], ["S", "2a", 0.0838, 0.2538, 0.1693], ["S", "2a", 0.2958, 0.509, 0.591], ["S", "2a", 0.37, 0.2277, 0.7403], ["S", "2a", 0.4186, 0.0368, 0.8396]], "relaxed_in": "r²SCAN+rVV10", "before_relaxation": {"source": "a guess, made by putting other elements into another crystal's structure, and relaxing or resizing it with learned potentials", "space_group": "P2_1", "cell": {"a": 4.071, "b": 10.367, "c": 7.348, "beta": 105.73}, "sites": [["Bi", "2a", 0.0797, 0, 0.1139], ["Bi", "2a", 0.2591, 0.7527, 0.5587], ["S", "2a", 0.1055, 0.2478, 0.1701], ["S", "2a", 0.2844, 0.504, 0.6009], ["S", "2a", 0.3835, 0.2203, 0.7373], ["S", "2a", 0.4395, 0.0332, 0.8351]]}}, "notes_on_the_results": {"notes": ["The crystal's structure is within 0.1 Å of space group Cmc2_1.", "Through its 6 S, Bi1 shares edges with 7 Bi, and corners with 4 Bi (Bi–S–Bi 128 to 133°). Through its 8 S, Bi2 shares faces with 2 Bi, edges with 5 Bi, and corners with 6 Bi.", "The strongest bonds, judged by their lengths, form layers, and the shortest contact between those is S–S at 3.04 Å.", "Another structure of this formula, one from the Materials Project in space group C2/m, lies 11 meV per atom below the crystal. That structure has a formation energy of −0.367 eV per atom and 24.1 Å³ per atom, and is listed with 12 atoms in its primitive cell. On its own mesh of k-points, that structure's gap is 1.4 eV in r²SCAN+rVV10. The Materials Project or the COD lists a sample in that space group.", "No moments survive from a start with parallel spins.", "The band gap is direct, at a point near k = (0.4, 0, −0.2). Here k is in the reciprocal axes of the conventional cell."]}, "run_times": {"relaxation_and_ground_state": ["The learned potential PET-MAD, first guess at the structure, which DFT may not use (12 atoms): 15 s on 4 vCPUs (AMD EPYC).", "r²SCAN+rVV10 single point, 2 runs (12 atoms): 10 s (20 k-points) and 21 s (36 k-points, spin-polarised) on 4 vCPUs (AMD EPYC).", "r²SCAN+rVV10 relaxation, 3 runs (12 atoms): from 11 s (150 k-points, 2 steps) to 18 s (40 k-points, 9 steps) on 16 vCPUs (AMD EPYC), summing to 45 s.", "r²SCAN+rVV10 single point with band energies (12 atoms, 40 k-points, bands at 89 k-points): 11 s on 16 vCPUs (AMD EPYC).", "r²SCAN+rVV10 single point with band energies, 3 runs (12 atoms, 40 k-points): from 11 s (bands at 10 k-points) to 16 s (bands at 21 k-points) on 4 vCPUs (AMD EPYC), summing to 43 s.", "r²SCAN+rVV10+SOC single point with band energies, 2 runs (12 atoms, 20 k-points): 15 s (bands at 16 k-points) and 18 s (with a search for the band edges over many further k-points) on 16 vCPUs (AMD EPYC).", "Together these used 30 vCPU-minutes."]}}